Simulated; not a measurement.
{"formula": "Pd8AuSi2", "space_group": "P1", "property": "relaxed structure and formation energy", "method": {"name": "r²SCAN", "program": "dft", "known_error": "On alloys and other crystals with few anions or none in our tests, it missed measured formation enthalpies by 0.05 eV per atom and volumes by 1.5% on average. Its competing phases and elements may have used any of our builds. Put on one zero, their energies agreed within 0.13 meV per atom in nine of ten, but about one magnetic run in fifty ended in another state."}, "notes": ["A learned potential took the relaxation's first steps, and DFT finished it. No distortion of lower symmetry was looked for, except any that an order of spins or orbitals brings, so the crystal may be unstable against one.", "The values with spin–orbit coupling rest on a further run, with no atom moved. All the others leave it out.", "The hull is built from a list of measured and predicted phases of these elements, in the same method. Most of those were relaxed by a learned potential and then loosely by DFT, which in a few left the potential's cell as it was.", "In our tests the cohesive energies of 22 transition metals missed by 0.4 eV per atom on average, and a compound carries its elements' errors in proportion.", "The states at the Fermi level are averaged over about 0.1 eV.", "A label such as Pd1 counts that element's sites, in the structure's order.", "The formation energy is relative to fcc Pd (ferromagnetic in r²SCAN, unlike the real metal; the moments lower that metal by about 10 meV per Pd atom), fcc Au and diamond Si.", "Our list of phases has no other structure of this formula, so none was compared."], "values": {"formation_energy_eV_per_atom": -0.396, "energy_above_hull_meV_per_atom": 70, "cohesive_energy_eV_per_atom": 4.54, "band_gap_eV": 0.0, "states_at_fermi_level_per_eV_per_atom": 0.4, "unenhanced_sommerfeld_coefficient_mJ_per_K2_per_mol_of_atoms": 0.94, "density_g_per_cm3": 11.04, "volume_Å3_per_atom": 15.1, "magnetic_order": "none", "formation_energy_with_spin_orbit_eV_per_atom": -0.393, "band_gap_with_spin_orbit_eV": 0.0, "states_at_fermi_level_with_spin_orbit_per_eV_per_atom": 0.4, "dimensions_of_bonding": 3, "is_polar": true, "nearest_neighbours_Å": {"Pd–Si": 2.32, "Pd–Au": 2.64}, "neighbours": {"Pd1": "2 Si at 2.39 and 2.43 Å, 1 Au at 2.64 Å and 8 Pd at 2.76 to 3.03 Å", "Pd2": "2 Si at 2.47 and 2.48 Å, 8 Pd at 2.63 to 3.13 Å and 2 Au at 2.76 and 3.06 Å", "Pd3": "3 Si (1 at 2.46, 1 at 2.55 and 1 at 2.59 Å), 9 Pd at 2.80 to 3.09 Å and 1 Au at 3.17 Å", "Pd4": "2 Si at 2.36 and 2.62 Å, 9 Pd at 2.73 to 3.09 Å and 1 Au at 2.81 Å", "Pd5": "3 Si (1 at 2.45, 1 at 2.53 and 1 at 2.75 Å), 8 Pd at 2.75 to 2.97 Å and 1 Au at 2.78 Å", "Pd6": "2 Si at 2.39 and 2.47 Å, 6 Pd at 2.63 to 3.02 Å and 2 Au at 2.88 and 3.18 Å", "Pd7": "1 Si at 2.32 Å, 9 Pd at 2.67 to 3.03 Å and 2 Au at 2.84 and 2.89 Å", "Pd8": "1 Si at 2.42 Å, 8 Pd at 2.73 to 2.98 Å and 2 Au at 2.75 Å", "Au": "12 Pd at 2.64 to 3.18 Å", "Si1": "8 Pd at 2.32 to 2.59 Å", "Si2": "8 Pd at 2.42 to 2.75 Å"}, "shortest_distances_of_other_pairs_Å": {"Au–Si": 3.77}, "lowest_mixture_of_other_formulas": [{"formula": "Pd3Si", "space_group": "Pnma", "share_of_atoms": 0.485, "formation_energy_eV_per_atom": -0.608, "structure_is_from": "the Materials Project"}, {"formula": "Pd9Si2", "space_group": "Pnma", "share_of_atoms": 0.333, "formation_energy_eV_per_atom": -0.451, "structure_is_from": "the Materials Project"}, {"formula": "PdAu", "space_group": "I4_1/amd", "share_of_atoms": 0.182, "formation_energy_eV_per_atom": -0.111, "structure_is_from": "our own calculations"}], "energy_above_that_mixture_meV_per_atom": 70}, "structure": {"cell": {"a": 4.708, "b": 5.652, "c": 7.151, "alpha": 111.5, "beta": 102.55, "gamma": 99.85}, "sites": [["Pd", "1a", 0, 0, 0], ["Pd", "1a", 0.0215, 0.8426, 0.3779], ["Pd", "1a", 0.0583, 0.497, 0.9676], ["Pd", "1a", 0.3904, 0.8272, 0.778], ["Pd", "1a", 0.4162, 0.2845, 0.7202], ["Pd", "1a", 0.542, 0.0311, 0.3339], ["Pd", "1a", 0.5891, 0.3459, 0.1336], ["Pd", "1a", 0.7839, 0.5901, 0.5924], ["Au", "1a", 0.1732, 0.3928, 0.3802], ["Si", "1a", 0.62, 0.7002, 0.0409], ["Si", "1a", 0.828, 0.0536, 0.6758]], "relaxed_in": "r²SCAN", "before_relaxation": {"source": "a calculated one from the Alexandria database", "space_group": "P1", "cell": {"a": 4.771, "b": 5.681, "c": 7.213, "alpha": 111.38, "beta": 102.63, "gamma": 99.95}, "sites": [["Pd", "1a", 0, 0, 0], ["Pd", "1a", 0.0171, 0.8437, 0.3807], ["Pd", "1a", 0.0595, 0.4996, 0.971], ["Pd", "1a", 0.3907, 0.827, 0.7785], ["Pd", "1a", 0.4132, 0.2858, 0.7228], ["Pd", "1a", 0.5363, 0.0281, 0.3353], ["Pd", "1a", 0.5902, 0.3438, 0.1349], ["Pd", "1a", 0.7844, 0.5873, 0.5945], ["Au", "1a", 0.1737, 0.3935, 0.3809], ["Si", "1a", 0.6204, 0.7013, 0.0429], ["Si", "1a", 0.8263, 0.0563, 0.6773]]}}, "notes_on_the_results": {"notes": ["No lower state came from starting with parallel spins."]}, "run_times": {"relaxation_and_ground_state": ["The learned potential PET-MAD, first guess at the structure, which DFT may not use (11 atoms): 14 s on 4 vCPUs (AMD EPYC).", "r²SCAN single point (11 atoms, 60 k-points, spin-polarised): 57 s on 4 vCPUs (Intel Xeon).", "r²SCAN single point, 4 runs (11 atoms): from 13 s (240 k-points, light settings) to 67 s (616 k-points) on 16 vCPUs (Intel Xeon), summing to 2.1 min.", "r²SCAN relaxation, 2 runs (11 atoms): 40 s (240 k-points, 5 steps) and 84 s (616 k-points, 4 steps) on 16 vCPUs (Intel Xeon).", "r²SCAN single point with band energies (11 atoms, 300 k-points, bands at 724 k-points): 54 s on 16 vCPUs (Intel Xeon).", "r²SCAN single point with density of states (11 atoms, 120 k-points, 960-point k-mesh for the density of states): 32 s on 16 vCPUs (Intel Xeon).", "r²SCAN+SOC single point with density of states (11 atoms, 120 k-points, 960-point k-mesh for the density of states): 3.6 min on 16 vCPUs (Intel Xeon).", "Together these used 2.5 vCPU-hours."]}}